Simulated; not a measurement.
{"step": "Al(CH3CH(CH2)CH3)(N(CH3)2)* → Al(N(CH3)2)* + CH3CH(CH2)CH3*", "abbreviations": {"CH3CH(CH2)CH3": "isobutyl, C4H9"}, "face": "Al₃Ta(110)", "about": "Part of a network of reactions for the thermal atomic layer deposition of Al3Ta on itself. The slab was cut from the crystal at rev-vdW-DF2's lattice (a = 3.846, c = 8.550 Å), and is 8.1 Å thick, with its lowest 57% of atoms held and Al outermost. In rev-vdW-DF2 it had the lowest surface energy of 23 endings of 9 low-index faces that aren't polar, each in its smallest cell, at chemical potentials midway between those of the film's equilibria with its two neighbouring solids. In rev-vdW-DF2's tests of this slab with Cl, CO and an adatom, a finer k-mesh than the energies' moved an energy of adsorption by up to 0.01 eV (0.7%), a wider cell (where the site was the same) by 0.01 eV (0.6%), and more held layers by 0.04 eV (2.3%), where the percentages are of those energies' mean size.", "method": "Plane-wave PAW DFT in our DFT code. rev-vdW-DF2 made the structures and vibrations, from starts that learned potentials proposed, and r²SCAN+rVV10, optB88-vdW and RPBE are single points on those structures. optB88-vdW is close kin to rev-vdW-DF2, so their agreement shows little, and RPBE has no dispersion, so it binds large fragments too weakly. A star marks what is adsorbed. Each fragment is alone in its cell on a clean face, where a film that grows is crowded and rough. Energies are electronic, with no zero-point energy unless they say so. The slab is Al66Ta18, with its lowest 48 atoms held, in a cell of 1.40 nm² by 27.5 Å, with a dipole correction. Its k-mesh is 2×2 shifted for structures and 3×3 for energies, which are extrapolated from a Gaussian smearing of 0.2 eV. Each energy had a search for lower electronic states. rev-vdW-DF2's also tested for a magnet, and the other methods have spin only where it found one. Wavenumbers are with the slab held still, so by the reduced mass the stretch of a bond to one of its atoms is too low, by up to about half where that atom is much the lighter. Reactants and products are each at their lowest found, and apart, from runs that aren't among those timed here. Atoms count as bonded within 1.22 times the sum of their covalent radii plus 0.1 Å, and hollows of different stacking aren't told apart.", "search": "The learned potential PET-MAD began 18 scans and 40 guesses with the bonds half made, and refined the lowest. DFT tried 1 of the lowest paths, and a lower one may exist. Moves between sites and conformers are taken to be faster than the step. One calculator jumped between all these structures, which is the likely cause of any warning on its trajectory's energy.", "known_errors": ["Against 15 barriers of small molecules on Ru, Rh, Ir and NiAl, derived from measurements (three are those of functionals that match molecular beams, one of them RPBE), the mean absolute error was 0.41 eV (46% of the mean size) in rev-vdW-DF2, 0.50 (55%) in r²SCAN+rVV10, 0.35 (39%) in optB88-vdW and 0.16 (18%) in RPBE. On average rev-vdW-DF2 put the 7 from the gas 0.56 eV (77%) too low, the 5 splittings on the surface 0.29 eV (31%) too low and the 3 recombinations 0.28 eV (22%) too high. In rev-vdW-DF2, 29 differences between them of over 0.2 eV (0.87 on average) were 58% off, and 86% had the right sign. So rev-vdW-DF2 missed our pass mark (0.2 eV and 25%, with differences under 50% off and 85% right in sign). RPBE met it. Trends between faces are barely tested. No measured case had a halogen, a precursor or a large ligand, or was on Mo or a silicide.", "In all 26 whole reactions that were checked against tabulated enthalpies (of metal halides, carbonyls and RuO₄), all four methods put the way from the gaseous precursor to the film too far uphill, by a mean 1.6 to 1.9 eV a molecule (47% to 57% of the mean size). Their spread doesn't show this error, and how it's shared among the steps is unknown.", "A random 162 steps were searched again on PET-MAD alone, about three times as hard and from another seed. In rev-vdW-DF2 its top was over 0.1 eV lower (about 14% of a typical barrier) in 24, and that much higher in 11. Only 10 of the lower ones were converged saddles that lead to the products, and those were at most 0.5 eV lower.", "As a test of the program alone, VASP made r²SCAN+rVV10 single points on the same structures for 1099 steps of smaller fragments without spin. Its barriers differed from our DFT code's by a mean 0.004 eV (0.6% of their mean size), and by at most 0.03."], "outcome": "The top is a saddle that was converged on DFT's forces, with a negative curvature along its mode. DFT relaxations from its two sides gave the structures before and after it. Those could stop at 0.05 eV/Å, so either may be a shelf and no true minimum.", "top_above_the_reactants_eV": {"rev-vdW-DF2": 1.01, "r²SCAN+rVV10": 1.14, "optB88-vdW": 1.03, "RPBE": 1.16, "range": "0.15 eV, 14% of their mean size (0.13 eV without RPBE)"}, "reaction_energy_eV": {"rev-vdW-DF2": 0.83, "r²SCAN+rVV10": 0.99, "optB88-vdW": 0.83, "RPBE": 0.75, "range": "0.24 eV, 28% of their mean size (0.16 eV without RPBE)", "signs": "agree"}, "rates": {"about": "By transition-state theory, at kT/h over the highest in free energy of the top and the two sides, with no tunnelling, diffusion or count of equivalent paths. Where two fragments meet, a constant is per site, and is to be multiplied by both coverages. The adsorbate's atoms vibrate harmonically on a rigid slab, with imaginary modes and those under 50 cm⁻¹ raised to that, which understates the entropy of what is loosely bound.", "°C": [200, 300, 400], "forward": {"rev-vdW-DF2_zero_point_change_to_the_top_eV": -0.03, "rev-vdW-DF2_prefactor_over_the_top_at_300_°C_per_s": "9.6e+11", "log10_rate_constant_per_s": {"rev-vdW-DF2": [1.5, 3.3, 4.6], "r²SCAN+rVV10": [0.1, 2.2, 3.7], "optB88-vdW": [1.3, 3.2, 4.5], "RPBE": [-0.1, 2.0, 3.5], "range": [1.6, 1.3, 1.1], "range_without_RPBE": [1.4, 1.1, 0.9]}}, "backward": {"rev-vdW-DF2_zero_point_change_to_the_top_eV": -0.02, "rev-vdW-DF2_prefactor_over_the_top_at_300_°C_per_s": "9.9e+11", "log10_rate_constant_per_s": {"rev-vdW-DF2": [10.3, 10.6, 10.8], "r²SCAN+rVV10": [10.7, 10.9, 11.1], "optB88-vdW": [10.1, 10.4, 10.7], "RPBE": [7.9, 8.6, 9.2], "range": [2.8, 2.3, 1.9], "range_without_RPBE": [0.6, 0.5, 0.4]}}}, "in_rev-vdW-DF2": {"apart": {"Al(CH3CH(CH2)CH3)(N(CH3)2)*": "Al to 3 Al and 1 Ta; N to 1 Al", "Al(N(CH3)2)*": "Al to 4 Al and 1 Ta; N to 1 Al", "CH3CH(CH2)CH3*": "C to 1 Al"}, "along_the_path": {"before": {"eV_against_the_top_on_the_structures_mesh": -0.94, "parting_Al1–C2_Å": 2.01, "bonded": "Al to 4 Al and 1 Ta; N to 1 Al"}, "top": {"eV_against_the_top_on_the_structures_mesh": 0.0, "parting_Al1–C2_Å": 2.96, "bonded": "Al to 3 Al and 1 Ta; C to 1 Al; N to 1 Al"}, "after": {"eV_against_the_top_on_the_structures_mesh": 0.0, "parting_Al1–C2_Å": 3.14, "bonded": "Al to 3 Al and 1 Ta; C to 1 Al; N to 1 Al"}}, "at_the_top": {"bonds_to_the_slab_Å": {"Al1–Al(s)": [2.58, 2.65, 2.98], "Al1–Ta(s)": [2.61], "C2–Al(s)": [2.09], "N19–Al(s)": [2.13]}, "own_bonds_Å": {"C2–C5": 1.54, "C5–C7": 1.53, "C5–C11": 1.53, "Al1–N19": 1.95, "C15–N19": 1.48, "N19–C20": 1.48}, "bader_charge_e": -0.89, "bader_charges_e": {"Al1": 0.79, "C2": -0.64, "C5": 0.09, "C7": 0.01, "C11": 0.01, "C15": 0.29, "N19": -1.49, "C20": 0.29}, "work_function_eV": {"clean": 4.01, "with_it": 3.49}, "d_band_centre_of_the_bonded_atoms_when_clean_eV": 0.47, "largest_move_of_a_slab_atom_Å": 0.32, "wavenumbers_cm-1": "34i 58 66 85 92 114 130 140 180 184 231 244 256 265 275 294 313 345 357 370 385 496 509 557 789 891 896 931 945 984 1007 1013 1069 1099 1129 1141 1158 1173 1203 1285 1315 1335 1351 1365 1379 1404 1412 1419 1429 1434 1435 1438 1444 1451 2731 2859 2876 2882 2883 2897 2909 2940 2944 2950 2974 2977 2985 2996 2997", "structure_Å": "Al1 0.00 0.00 1.28; C2 -1.49 -2.30 2.38; H3 -1.59 -1.23 2.68; H4 -2.54 -2.66 2.47; C5 -0.63 -3.02 3.43; H6 -1.17 -2.96 4.40; C7 -0.44 -4.50 3.11; H8 0.15 -4.62 2.18; H9 -1.41 -5.01 2.95; H10 0.10 -5.02 3.92; C11 0.72 -2.33 3.63; H12 1.31 -2.81 4.43; H13 1.33 -2.39 2.71; H14 0.58 -1.27 3.90; C15 2.60 0.47 2.64; H16 2.93 -0.34 1.98; H17 3.42 1.22 2.70; H18 2.45 0.06 3.65; N19 1.37 1.10 2.13; C20 0.95 2.17 3.06; H21 0.80 1.77 4.08; H22 0.02 2.63 2.72; H23 1.73 2.95 3.11; Ta(s) 0.18 -0.38 -1.29; Al(s) -1.31 1.87 0.09; Al(s) -1.23 -2.54 0.32; Al(s) 1.57 1.81 0.14"}}, "run_times": ["a search for a fragment's poses with the learned potential PET-MAD (107 atoms): 970 s on 16 vCPUs (AMD EPYC).", "a search for a step's saddles with the learned potential PET-MAD (107 atoms): 1,213 s on 16 vCPUs (AMD EPYC).", "rev-vdW-DF2 search for a saddle and its ends in our DFT code, with the learned potential PET-MAD choosing the steps (107 atoms): 1,861 s on 16 vCPUs (AMD EPYC).", "rev-vdW-DF2 relaxation of a slab in our DFT code (84 atoms): 35 s on 16 vCPUs (AMD EPYC).", "rev-vdW-DF2 single point on a slab in our DFT code, with a search for lower electronic states, 3 runs (84 to 107 atoms): 17 to 253 s each on 16 vCPUs (AMD EPYC).", "r²SCAN+rVV10 single point on a slab in our DFT code, with a search for lower electronic states, 2 runs (84 to 107 atoms): 101 to 613 s each on 16 vCPUs (AMD EPYC, Intel Xeon).", "optB88-vdW single point on a slab in our DFT code, with a search for lower electronic states, 2 runs (84 to 107 atoms): 38 to 56 s each on 16 vCPUs (AMD EPYC).", "RPBE single point on a slab in our DFT code, with a search for lower electronic states, 2 runs (84 to 107 atoms): 43 s each on 16 vCPUs (AMD EPYC).", "rev-vdW-DF2 force constants of an adsorbate by finite differences in our DFT code, 4 runs (107 atoms): 645 to 2,549 s each on 16 vCPUs (AMD EPYC, Intel Xeon)."]}